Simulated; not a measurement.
{"formula": "Li3VSe4", "space_group": "P-43m", "property": "relaxed structure and formation energy", "method": {"name": "r²SCAN+rVV10", "program": "dft", "known_error": "On compounds with a large volume per atom in our tests, it missed measured formation enthalpies by 0.06 eV per atom and volumes by 1.7% on average. Its competing phases and elements may have used any of our builds. Put on one zero, their energies agreed within 0.13 meV per atom in nine of ten, but about one magnetic run in fifty ended in another state."}, "notes": ["A learned potential took the relaxation's first steps, and DFT finished it. No distortion of lower symmetry was looked for, except any that an order of spins or orbitals brings, so the crystal may be unstable against one.", "The hull is built from a list of measured and predicted phases of these elements, in the same method. Most of those were relaxed by a learned potential and then loosely by DFT, which in a few left the potential's cell as it was.", "In our tests the cohesive energies of 22 transition metals missed by 0.4 eV per atom on average, and a compound carries its elements' errors in proportion.", "The formation energy is relative to bcc Li, bcc V and trigonal Se.", "The gap in r²SCAN+rVV10 is typically 20 to 30% too narrow, by our tests."], "structure": {"cell": {"a": 6.086}, "sites": [["Li", "3c", 0, 0.5, 0.5], ["V", "1b", 0.5, 0.5, 0.5], ["Se", "4e", 0.2835, 0.2835, 0.2835]], "relaxed_in": "r²SCAN+rVV10", "before_relaxation": {"source": "a calculated one, made by putting other elements into a structure from the Materials Project or the Crystallography Open Database and relaxing it with the learned potential PET-OMat", "space_group": "P-43m", "cell": {"a": 6.209}, "sites": [["Li", "3c", 0, 0.5, 0.5], ["V", "1b", 0.5, 0.5, 0.5], ["Se", "4e", 0.2863, 0.2863, 0.2863]]}}, "values": {"formation_energy_eV_per_atom": -1.065, "energy_above_hull_meV_per_atom": 59, "cohesive_energy_eV_per_atom": 3.64, "band_gap_eV": 1.69, "gap_is_direct": false, "least_direct_gap_eV": 1.95, "density_g_per_cm3": 2.86, "volume_Å3_per_atom": 28.18, "magnetic_order": "none", "dimensions_of_bonding": 3, "is_polar": false, "nearest_neighbours_Å": {"V–Se": 2.28, "Li–Se": 2.54}, "neighbours": {"Li": "4 Se at 2.54 Å [LiSe₄ tetrahedron, angles 94 to 117°]", "V": "4 Se at 2.28 Å [VSe₄ tetrahedron]", "Se": "1 V at 2.28 Å and 3 Li at 2.54 Å"}, "shortest_distances_of_other_pairs_Å": {"Li–V": 3.04}, "lowest_mixture_of_other_formulas": [{"formula": "Li2Se", "space_group": "Fm-3m", "share_of_atoms": 0.469, "formation_energy_eV_per_atom": -1.42, "structure_is_from": "the Materials Project"}, {"formula": "LiV2Se4", "space_group": "C2/m", "share_of_atoms": 0.438, "formation_energy_eV_per_atom": -1.047, "structure_is_by_analogy": true}, {"formula": "Se", "share_of_atoms": 0.094}], "energy_above_that_mixture_meV_per_atom": 59}, "notes_on_the_results": {"notes": ["Through its 4 Se, Li shares edges with 2 V, and corners with 8 Li (Li–Se–Li 116°). Through its 4 Se, V shares edges with 6 Li.", "Another structure of this formula, one built by analogy with a form of K₃VSe₄, in space group I-42m, lies 15 meV per atom above the crystal.", "The relaxed crystal is itself among the listed phases, one built by analogy with a form of Li₃VS₄.", "No moments survive from a start with parallel spins.", "The band gap is indirect, from M to Γ. The least direct gap lies at M."]}, "run_times": {"relaxation_and_ground_state": ["The learned potential PET-OMat, first guess at the structure, which DFT may not use (8 atoms): 10 s on 4 vCPUs (Intel Xeon).", "r²SCAN+rVV10 single point, 2 runs (8 atoms): 6 s (54 k-points, spin-polarised) and 7 s (256 k-points) on 4 vCPUs.", "r²SCAN+rVV10 relaxation (8 atoms, 54 k-points, 5 steps): 6 s on 4 vCPUs (Intel Xeon 6975P-C).", "r²SCAN+rVV10 single point with band energies, 2 runs (8 atoms, 54 k-points): 3 s (bands at 6 k-points) and 13 s (bands at 19 k-points) on 4 vCPUs.", "Together these used 3.0 vCPU-minutes."]}}